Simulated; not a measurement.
{"formula": "RbCrSbCl6", "space_group": "C2", "property": "relaxed structure and formation energy", "method": {"name": "r²SCAN+U+rVV10 (U = 1 eV on Cr)", "program": "dft", "known_error": "On oxides and halides with a U in our tests, it missed measured formation enthalpies by 0.03 eV per atom and volumes by 2% on average. Its competing phases and elements may have used any of our builds. Put on one zero, their energies agreed within 0.13 meV per atom in nine of ten, but about one magnetic run in fifty ended in another state."}, "notes": ["A learned potential took the relaxation's first steps, and DFT finished it. No distortion of lower symmetry was looked for, except any that an order of spins or orbitals brings, so the crystal may be unstable against one.", "The values with spin–orbit coupling rest on a further run, with no atom moved and the spins started along c. All the others leave it out.", "The hull is built from a list of measured and predicted phases of these elements, in the same method. Most of those were relaxed by a learned potential and then loosely by DFT, which in a few left the potential's cell as it was.", "The energies of the metals with a U, and of O₂, F₂ and Cl₂, each have a shift that is fitted to measured formation enthalpies.", "A label such as Cl1 counts that element's sites, in the structure's order.", "The formation energy is relative to bcc Rb, Cr's fitted energy, rhombohedral Sb and Cl₂'s fitted energy.", "Our list of phases has no other structure of this formula, so none was compared.", "Its gap is called direct or indirect in the zone of the magnetic cell, which is twice as large as the crystal's primitive cell and folds its bands.", "In our tests on five chlorides and bromides, the gap in r²SCAN with a U was up to 1.5 eV too narrow.", "r²SCAN+U+rVV10 can choose the wrong magnetic order, or give one to a crystal that really has none."], "caution": "Some of these results are doubtful; see the notes after them.", "structure": {"cell": {"a": 6.812, "b": 11.769, "c": 6.91, "beta": 91.81}, "sites": [["Rb", "2a", 0, 0, 0], ["Cr", "2b", 0, 0.6733, 0.5], ["Sb", "2b", 0, 0.3402, 0.5], ["Cl", "4c", 0.1167, 0.5307, 0.7215], ["Cl", "4c", 0.1683, 0.2006, 0.7281], ["Cl", "4c", 0.1677, 0.8179, 0.6953]], "relaxed_in": "r²SCAN+U+rVV10 (U = 1 eV on Cr)", "before_relaxation": {"source": "a calculated one from the Alexandria database", "space_group": "C2", "cell": {"a": 7.032, "b": 11.785, "c": 7.216, "beta": 93.25}, "sites": [["Rb", "2a", 0, 0, 0], ["Cr", "2b", 0, 0.6757, 0.5], ["Sb", "2b", 0, 0.3392, 0.5], ["Cl", "4c", 0.1204, 0.533, 0.7082], ["Cl", "4c", 0.1702, 0.2013, 0.7235], ["Cl", "4c", 0.1722, 0.819, 0.6817]]}}, "values": {"formation_energy_eV_per_atom": -1.379, "energy_above_hull_meV_per_atom": 91, "band_gap_eV": 1.79, "gap_is_direct": false, "least_direct_gap_eV": 1.81, "density_g_per_cm3": 2.83, "volume_Å3_per_atom": 30.76, "magnetic_order": "antiferromagnetic", "kind_of_order_is_decided_in_this_method": true, "net_moment_μB_per_formula_unit": 0.0, "formation_energy_with_spin_orbit_eV_per_atom": -1.374, "band_gap_with_spin_orbit_eV": 1.78, "dimensions_of_bonding": 3, "is_polar": true, "nearest_neighbours_Å": {"Cr–Cl": 2.39, "Sb–Cl": 2.53, "Rb–Cl": 3.21}, "neighbours": {"Rb": "6 Cl (2 at 3.21, 2 at 3.24 and 2 at 3.25 Å) [RbCl₆ octahedron, angles 82 to 100°]", "Cr": "6 Cl (2 at 2.39, 2 at 2.43 and 2 at 2.81 Å) [CrCl₆ octahedron, uneven bonds, angles 82 to 101°]", "Sb": "6 Cl (2 at 2.53, 2 at 2.68 and 2 at 2.82 Å) [SbCl₆ octahedron, uneven bonds, angles 74 to 99°]", "Cl1": "1 Cr at 2.39 Å, 1 Sb at 2.82 Å (Cr–Cl–Sb 97°) and 1 Rb at 3.21 Å", "Cl2": "1 Sb at 2.53 Å, 1 Cr at 2.81 Å (Sb–Cl–Cr 95°) and 1 Rb at 3.25 Å", "Cl3": "1 Cr at 2.43 Å, 1 Sb at 2.68 Å (Cr–Cl–Sb 100°) and 1 Rb at 3.24 Å"}, "shortest_distances_of_other_pairs_Å": {"Cr–Sb": 3.92}, "lowest_mixture_of_other_formulas": [{"formula": "Rb3Cr2Cl9", "space_group": "P6_3/mmc", "share_of_atoms": 0.518, "formation_energy_eV_per_atom": -1.846, "structure_is_by_analogy": true}, {"formula": "SbCl3", "space_group": "Pnma", "share_of_atoms": 0.296, "formation_energy_eV_per_atom": -1.015, "structure_is_from": "the Materials Project"}, {"formula": "CrCl3", "space_group": "R-3", "share_of_atoms": 0.148, "formation_energy_eV_per_atom": -1.428, "structure_is_from": "the Materials Project"}, {"formula": "Sb", "share_of_atoms": 0.037}], "energy_above_that_mixture_meV_per_atom": 91}, "notes_on_the_results": {"notes": ["The lowest orders that were compared lie within 1 meV per magnetic atom of each other, so in this method the crystal would order only below about 10 K, if at all, unless other pairs of spins couple more strongly.", "Through its 6 Cl, Cr shares edges with 3 Sb. Through its 6 Cl, Sb shares edges with 3 Cr. That count leaves out Rb.", "Occupations of the d shells' natural orbitals, out of 1 for each spin, with U = 1 eV on Cr: Cr, majority 0.99 × 3, 0.98, 0.27 and minority 0.17, 0.08, 0.05, 0.04 × 2.", "The electrons with a U may settle in several states, and this is the lowest that a search found in this cell."]}, "run_times": {"relaxation_and_ground_state": ["The learned potential PET-OMat, first guess at the structure, which DFT may not use (9 atoms): 9 s on 4 vCPUs (AMD EPYC).", "r²SCAN+U+rVV10 single point, 11 runs (spin-polarised): from 17 s (9 atoms, 24 k-points, light settings) to 38 s (18 atoms, 12 k-points, light settings) on 4 vCPUs (Intel Xeon), summing to 4.8 min.", "r²SCAN+U+rVV10 single point, 7 runs (spin-polarised): from 12 s (18 atoms, 12 k-points, light settings) to 85 s (18 atoms, 90 k-points) on 16 vCPUs, summing to 3.0 min.", "r²SCAN+U+rVV10 search for the lowest filling of the orbitals, 2 runs (spin-polarised, light settings): 25 s (9 atoms, 12 k-points) and 50 s (18 atoms, 9 k-points) on 4 vCPUs (Intel Xeon).", "r²SCAN+U+rVV10 relaxation (9 atoms, 32 k-points, spin-polarised, 9 steps): 24 s on 16 vCPUs (Intel Xeon).", "r²SCAN+U+rVV10 single point with band energies, 3 runs (18 atoms, spin-polarised): from 19 s (12 k-points, bands at 13 k-points) to 1.9 min (90 k-points, bands at 74 k-points) on 16 vCPUs (Intel Xeon), summing to 3.2 min.", "r²SCAN+U+rVV10+SOC single point with band energies (18 atoms, 12 k-points, bands at 13 k-points): 66 s on 16 vCPUs (Intel Xeon).", "Together these used 2.5 vCPU-hours."]}}